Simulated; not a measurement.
{"formula": "CaMoO3(SeO3)", "space_group": "P-1", "property": "relaxed structure and formation energy", "method": {"name": "r²SCAN", "program": "dft", "known_error": "On oxides and halides in our tests, it missed measured formation enthalpies by 0.07 eV per atom and volumes by 1% on average. Its competing phases and elements may have used any of our builds. Put on one zero, their energies agreed within 0.13 meV per atom in nine of ten, but about one magnetic run in fifty ended in another state."}, "notes": ["A learned potential took the relaxation's first steps, and DFT finished it. No distortion of lower symmetry was looked for, except any that an order of spins or orbitals brings, so the crystal may be unstable against one.", "The hull is built from a list of measured and predicted phases of these elements, in the same method. Most of those were relaxed by a learned potential and then loosely by DFT, which in a few left the potential's cell as it was.", "In our tests the cohesive energies of 22 transition metals missed by 0.4 eV per atom on average, and a compound carries its elements' errors in proportion.", "A label such as Ca1 counts that element's sites, in the structure's order.", "The formation energy is relative to fcc Ca, bcc Mo, trigonal Se and O₂ molecules.", "Our list of phases has no other structure of this formula, so none was compared.", "The gap in r²SCAN is typically 20 to 30% too narrow, by our tests."], "values": {"formation_energy_eV_per_atom": -2.093, "energy_above_hull_meV_per_atom": 0, "cohesive_energy_eV_per_atom": 5.13, "band_gap_eV": 2.46, "gap_is_direct": false, "least_direct_gap_eV": 2.47, "density_g_per_cm3": 4.33, "volume_Å3_per_atom": 13.26, "magnetic_order": "none", "dimensions_of_bonding": 3, "is_polar": false, "nearest_neighbours_Å": {"Se–O": 1.69, "Mo–O": 1.7, "Ca–O": 2.38}, "neighbours": {"Ca1": "8 O at 2.38 to 2.50 Å", "Ca2": "8 O at 2.38 to 2.65 Å", "Mo1": "6 O (2 at 1.71 to 1.72 and 4 at 1.94 to 2.19 Å, the nearest two 102° apart) [MoO₆ octahedron, uneven bonds, angles 78 to 102°]", "Mo2": "6 O at 1.70 to 2.32 Å [MoO₆ octahedron, uneven bonds, angles 77 to 102°]", "Se1 and Se2": "3 O at 1.69 to 1.75 Å [SeO₃ trigonal pyramid]", "O1, O2 and O7": "1 Se at 1.70 to 1.74 Å, 1 Mo at 2.17 to 2.19 Å and 1 Ca at 2.43 to 2.45 Å", "O3 and O4": "1 Se at 1.69 Å and 2 Ca at 2.38 to 2.46 Å", "O5 and O10": "2 Mo at 1.91 to 1.97 Å (132 to 135° apart) and 1 Ca at 2.46 to 2.63 Å", "O6, O8 and O12": "1 Mo at 1.70 to 1.72 Å and 1 Ca at 2.38 to 2.46 Å", "O9": "1 Se at 1.75 Å, 1 Mo at 2.32 Å and 2 Ca at 2.55 and 2.65 Å", "O11": "1 Mo at 1.76 Å and 2 Ca at 2.49 and 2.50 Å"}, "shortest_distances_of_other_pairs_Å": {"Mo–Mo": 3.54, "Ca–Mo": 3.6, "Ca–Ca": 3.9}, "lowest_mixture_of_other_formulas": [{"formula": "CaMo2O5(SeO3)2", "space_group": "P-1", "share_of_atoms": 0.444, "formation_energy_eV_per_atom": -1.83, "structure_is_by_analogy": true}, {"formula": "CaMoO4", "space_group": "I4_1/a", "share_of_atoms": 0.333, "formation_energy_eV_per_atom": -2.755, "structure_is_from": "the Materials Project"}, {"formula": "CaSe2O5", "space_group": "Pbca", "share_of_atoms": 0.222, "formation_energy_eV_per_atom": -1.571, "structure_is_from": "the Materials Project"}], "energy_above_that_mixture_meV_per_atom": -13}, "structure": {"cell": {"a": 6.659, "b": 7.121, "c": 10.443, "alpha": 80.35, "beta": 77.92, "gamma": 89.06}, "sites": [["Ca", "2i", 0.1551, 0.2126, 0.1616], ["Ca", "2i", 0.2549, 0.359, 0.4905], ["Mo", "2i", 0.324, 0.0394, 0.8016], ["Mo", "2i", 0.3358, 0.536, 0.8024], ["Se", "2i", 0.1347, 0.6913, 0.2122], ["Se", "2i", 0.2194, 0.8581, 0.5203], ["O", "2i", -0.0001, 0.8962, 0.1954], ["O", "2i", 0.0095, 0.4778, 0.8304], ["O", "2i", 0.025, 0.1841, 0.394], ["O", "2i", 0.0814, 0.6218, 0.3791], ["O", "2i", 0.2174, 0.7814, 0.8283], ["O", "2i", 0.2792, 0.072, 0.9641], ["O", "2i", 0.3024, 0.0335, 0.5959], ["O", "2i", 0.3262, 0.4357, 0.9637], ["O", "2i", 0.3401, 0.6527, 0.5809], ["O", "2i", 0.3578, 0.3116, 0.7232], ["O", "2i", 0.4061, 0.3854, 0.2494], ["O", "2i", 0.4192, 0.0152, 0.2292]], "relaxed_in": "r²SCAN", "before_relaxation": {"source": "a guess, made by putting other elements into another crystal's structure, and relaxing or resizing it with learned potentials", "space_group": "P-1", "cell": {"a": 6.68, "b": 7.112, "c": 10.478, "alpha": 80.34, "beta": 77.94, "gamma": 89.15}, "sites": [["Ca", "2i", 0.1556, 0.2123, 0.1621], ["Ca", "2i", 0.2544, 0.3593, 0.4909], ["Mo", "2i", 0.3223, 0.0441, 0.8004], ["Mo", "2i", 0.3337, 0.5398, 0.8022], ["Se", "2i", 0.1341, 0.6902, 0.2142], ["Se", "2i", 0.2189, 0.8578, 0.5213], ["O", "2i", 0.0008, 0.8961, 0.1996], ["O", "2i", 0.0098, 0.4777, 0.83], ["O", "2i", 0.025, 0.1841, 0.3934], ["O", "2i", 0.0813, 0.619, 0.3806], ["O", "2i", 0.2157, 0.7831, 0.8261], ["O", "2i", 0.2703, 0.0729, 0.9633], ["O", "2i", 0.304, 0.0334, 0.5963], ["O", "2i", 0.325, 0.4376, 0.9628], ["O", "2i", 0.3392, 0.6519, 0.5815], ["O", "2i", 0.3547, 0.3135, 0.7222], ["O", "2i", 0.4084, 0.3825, 0.2492], ["O", "2i", 0.4219, 0.0131, 0.2248]]}}, "notes_on_the_results": {"notes": ["Through its 8 O, Ca1 shares edges with 1 Ca and 2 Mo, and corners with 4 Mo and 3 Se. Through its 8 O, Ca2 shares edges with 3 Ca and 3 Mo, and corners with 6 Se. Through its 6 O, Mo1 shares edges with 2 Ca, and corners with 2 Ca, 2 Mo (Mo–O–Mo 132 to 135°) and 2 Se. Through its 6 O, Mo2 shares edges with 3 Ca, and corners with 2 Ca, 2 Mo (Mo–O–Mo 132 to 135°) and 2 Se. Through its 3 O, Se1 shares corners with 4 Ca and 2 Mo. Through its 3 O, Se2 shares corners with 5 Ca and 2 Mo.", "The relaxed crystal is itself among the listed phases, one built by analogy with a form of PbMoSeO₆.", "No moments survive from a start with parallel spins.", "The band gap is indirect, from the zone-boundary point k = (0.5, 0.5, 0.5) to the zone-boundary point k = (0, 0.5, 0). The least direct gap lies at the zone-boundary point k = (0.5, 0.5, 0.5). Here k is in the reciprocal axes of the conventional cell."]}, "run_times": {"relaxation_and_ground_state": ["The learned potential PET-MAD, first guess at the structure, which DFT may not use (36 atoms): 18 s on 4 vCPUs (AMD EPYC).", "r²SCAN single point, 2 runs (36 atoms): 18 s (24 k-points, spin-polarised) and 25 s (90 k-points) on 16 vCPUs (AMD EPYC).", "r²SCAN relaxation (36 atoms, 24 k-points, 7 steps): 21 s on 16 vCPUs (AMD EPYC).", "r²SCAN single point with band energies, 3 runs (36 atoms, 24 k-points): from 14 s (bands at 15 k-points) to 37 s (bands at 111 k-points) on 16 vCPUs (AMD EPYC), summing to 77 s.", "Together these used 39 vCPU-minutes."]}}